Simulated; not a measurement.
{"reaction": "[Ni(C₅H₇O₂)(H₂O)₄]⁺ + C₅H₇O₂⁻ ⇌ [Ni(C₅H₇O₂)₂(H₂O)₂] + 2 H₂O", "what": "Binding of C₅H₇O₂⁻, to give Ni(II) with 2 × acetylacetonate, at a net charge of 0", "ligand": {"name": "acetylacetonate", "as_a_neutral_molecule": "C₅H₈O₂", "SMILES_without_its_movable_protons,_and_with_its_donors_numbered": "CC(=[O:1])[CH-:3]C(C)=[O:2]"}, "about": "An equilibrium in water at 25 °C and infinite dilution, of the sort that decides what wet etches, cleans and polishes dissolve and keep in solution. A complex here has one central atom, and is given in its lowest form found, with whatever number of bound waters that has. Ions and ligands are crossed to fill series, so many of these species would really precipitate, polymerise or react further, or form too slowly to be seen, and none of that is considered.", "series": ["Binding of C₅H₇O₂⁻, to give M(II) with 2 × acetylacetonate, at a net charge of 0", "Binding of L, with a charge of −1, to give Ni(II) with 2 × L, at a net charge of 0", "Binding of C₅H₇O₂⁻, to give Ni(II) with n × acetylacetonate, at a net charge of +2 − n"], "method": {"solvent": "There are two models of the water, both inside a continuum. The fuller one gives each solute 12 explicit outer waters, beyond any that are bound to its centre. The other has no outer waters. The continuum has no hydrogen bonds, and hydrates small or highly charged ions too weakly, so without outer waters a reaction that neutralises charge is often too favourable by many powers of ten.", "structures": "The learned potential OrbMol-v2, with a cheap continuum and corrections from DFT, searched the number of bound waters, the donors, the protons' places, the shape and the conformation. The lowest forms were then relaxed in B3LYP-D4 by PySCF, in C-PCM water with SMD's radii, with def2-SVP on H to F, def2-TZVP on heavier atoms (less the main groups' f functions), and diffuse functions on N, chalcogens and halogens. They were ranked by their free energy in ωB97M-V, the main method, less 8 kJ/mol for each bound water, which is our estimate of its gain from outer waters. The lowest was given outer waters, as were any close second and any likely form with one or two more bound waters, which may last only among outer ones. The lowest of those was then taken, by that method and the potential's vibrations, or by DFT's own where those were in doubt. It's used in every method. The model with no outer waters uses the form from which that cluster was begun, which needn't be its own lowest. Except under its clusters, a species is described below as it is with no outer waters.", "outer_waters": "The learned potential searched about 250 arrangements of the outer waters on that form, and B3LYP-D4 relaxed the whole of the likeliest cluster in which the solute keeps its protons and ligands. Its vibrations are from one-sided differences of DFT's forces, less the potential's estimate of their anharmonic error. A solute X has the chemical potential of X(H₂O)₁₂, less that of (H₂O)₁₂ at a twelfth of the liquid's concentration. One minimum so stands for the liquid's many arrangements. Bound waters may come off as it relaxes, which leaves more than 12 outer ones, and those further ones are subtracted at water's own chemical potential. The solute's conformation isn't searched again among the waters, so it may keep an inner hydrogen bond that they would really open. A free ligand, or an ion with only water's ligands, usually has the mean of two or three independent searches. Any CCSD(T) value with outer waters is ωB97M-V's, plus what CCSD(T) changes in the reaction without them, in which each proton is for this counted as H₃O⁺ less H₂O. There is none if a species has another form among the waters.", "free_energies": "All methods share the terms for nuclear motion: a rigid rotor with B3LYP-D4's unscaled harmonic vibrations, from differences of its forces, with Grimme's free-rotor entropy for modes under about 100 cm⁻¹. Small imaginary wavenumbers, which waters' nearly free turns often give, count as real. The terms include the spin's multiplicity and the symmetry number, which for a complex and its clusters is that of its donors on the nearest ideal polyhedron, halved if it's chiral and its ligand isn't. A linear complex has the whole molecule's, if that is larger. Other forms, conformers and orbital degeneracy aren't counted. Solutes are at 1 mol/L, and water is the pure liquid.", "energies": "Final energies are single points by PySCF, in the def2-TZVPD basis with density fitting, in SMD's continuum of water at 25 °C, with SMD18's radii for Br and I and at least 2 Å for each metal. Elements past Kr have def2's scalar-relativistic core potentials, and there is no other relativity, no spin–orbit coupling and no counterpoise correction. The second continuum is C-PCM, with 1.2 times the van der Waals radii (1.32 Å for H, and at least 2.4 Å for metals) and no surface tensions. The values in a vacuum are on the same structures. There most ions with two or more negative charges don't bind their last electrons, which only the basis holds in. Open shells are unrestricted. Several fillings of the centre's open shell were tried where its levels lie close. ", "water": "With outer waters, a water molecule's chemical potential is the step from (H₂O)₁₂ to (H₂O)₁₃, by the means of about 16 searches of each. Without them, it's that of one molecule in the continuum, at 55.34 mol/L.", "properties": "Charges, spins and Wiberg's bond orders are of ωB97M-V's orbitals in SMD, in intrinsic atomic orbitals that are built on the free atoms' Hartree–Fock orbitals. The frontier levels are that calculation's too, where the lowest empty one is often a diffuse state, and the dipole is about the centre of mass.", "tests": "Of 464 species that were searched again with twice the starts, 13 came out over 14 kJ/mol lower with outer waters, which is 2.5 powers of ten in a constant, and 13 as much higher. The largest fall was 25 kJ/mol. Of 925 searches of outer waters on ions that had several, 1 ended over 25 kJ/mol above their middle one, or the lower of two. Such a stray is left out, but wouldn't be noticed in a complex with a ligand, which nearly always has only one. In 189 reactions with no outer waters, ωB97M-V/def2-QZVPPD was 2.9 kJ/mol from the main method on average (4.2% of their free energies' mean size). In 189 reactions with no outer waters, ωB97M-V by Psi4 was 0.9 kJ/mol from the main method on average (1.3% of their free energies' mean size).", "runs": "The runs below include those on rival forms, whose warnings needn't apply to the forms that are used."}, "results": [{"model": "with 12 outer waters", "equation": "[Ni(C₅H₇O₂)(H₂O)₄]⁺ + C₅H₇O₂⁻ ⇌ [Ni(C₅H₇O₂)₂(H₂O)₂] + 2 H₂O", "known_error": "Against 553 binding constants that were measured, or follow from measured constants, ωB97M-V's values with 12 outer waters were 2.5 powers of ten off on average (50% of their mean size), with a mean error of +1.8. The other methods' average misses were: PBE0-D3(BJ) 3.3, r²SCAN-D4 2.9, CCSD(T) 2.5 (on 131). Between like-charged cases that differ only in the ion or the ligand, the 2741 changes were off by 67% of their measured mean size, and 92% of the 1754 of a power of ten or more had the right sign. Within one oxidation state, the 2708 changes were off by 67% of their measured mean size, and 92% of the 1736 of a power of ten or more had the right sign. The check of ωB97M-V, whose marks were 2 powers of ten, 50% and 85%, was missed. For the 172 with a ligand that we class, like this one, as binding by two donors, the mean error was +2.3, with a standard deviation of 1.8. For the 47 with this case's charges, the mean error was +0.0, with a standard deviation of 2.1. For the 43 with this ion, the mean error was +3.4, with a standard deviation of 2.5. For the 27 with this ligand, the mean error was +2.8, with a standard deviation of 1.5.", "scatter": "Independent searches of one solute's outer waters scatter by about 6 kJ/mol, which here is a standard deviation of about 1.5 in the value.", "log₁₀ K of binding": {"ωB97M-V": 7.5, "PBE0-D3(BJ)": 7.9, "r²SCAN-D4": 8.3}, "agreement": "The 3 methods agree in sign, and span 0.8, or 11% of ωB97M-V's value. They share the structures and the model of the water, whose errors aren't in that spread."}, {"model": "with no outer waters", "equation": "[Ni(C₅H₇O₂)(H₂O)₄]⁺ + C₅H₇O₂⁻ ⇌ [Ni(C₅H₇O₂)₂(H₂O)₂] + 2 H₂O", "known_error": "Against 553 binding constants that were measured, or follow from measured constants, ωB97M-V's values with no outer waters were 9.3 powers of ten off on average (185% of their mean size), with a mean error of +9.3. The other methods' average misses were: PBE0-D3(BJ) 10.0, r²SCAN-D4 10.1, LC-ωPBE-D3(BJ) 10.4, CCSD(T) 9.1 (on 188). Between like-charged cases that differ only in the ion or the ligand, the 2741 changes were off by 121% of their measured mean size, and 93% of the 1754 of a power of ten or more had the right sign. Within one oxidation state, the 2708 changes were off by 120% of their measured mean size, and 93% of the 1736 of a power of ten or more had the right sign. The check of ωB97M-V, whose marks were 2 powers of ten, 50% and 85%, was missed. For the 172 with a ligand that we class, like this one, as binding by two donors, the mean error was +9.8, with a standard deviation of 4.6. For the 47 with this case's charges, the mean error was +7.4, with a standard deviation of 4.2. For the 43 with this ion, the mean error was +9.3, with a standard deviation of 5.4. For the 27 with this ligand, the mean error was +10.1, with a standard deviation of 3.0.", "log₁₀ K of binding": {"ωB97M-V": 12.0, "PBE0-D3(BJ)": 11.4, "r²SCAN-D4": 12.3, "LC-ωPBE-D3(BJ)": 12.2}, "agreement": "The 4 methods agree in sign, and span 0.9, or 8% of ωB97M-V's value. They share the structures and the model of the water, whose errors aren't in that spread.", "in_another_continuum": {"ωB97M-V in C-PCM": 14.5}}], "free_energy's_parts_kJ_per_mol": {"ωB97M-V energy in a vacuum": -438.3, "ωB97M-V SMD solvation": 376.7, "B3LYP-D4 nuclear motion, with spin and symmetry": -6.8, "total with no outer waters": -68.4, "ωB97M-V change to the model with outer waters": 25.3, "total with 12 outer waters": -43.1}, "species": [{"species": "[Ni(C₅H₇O₂)(H₂O)₄]⁺", "spin": "triplet", "spins_tried": ["triplet"], "ωB97M-V_⟨S²⟩": 2.003, "coordination_number": 6, "shape": "octahedral", "opposite_each_other": ["H₂O and H₂O", "H₂O and carbonyl O of C₅H₇O₂", "H₂O and carbonyl O of C₅H₇O₂"], "bonds_to_the_centre": [{"donor": "carbonyl O of C₅H₇O₂", "B3LYP-D4_lengths_Å": [1.997, 1.997], "ωB97M-V_bond_orders": [0.22, 0.22]}, {"donor": "H₂O", "B3LYP-D4_lengths_Å": [2.113, 2.121, 2.121, 2.123], "ωB97M-V_bond_orders": [0.14, 0.14, 0.15, 0.15]}], "ωB97M-V_charges_e": {"Ni": 1.38, "C₅H₇O₂": -0.73, "H₂O, on average": 0.09}, "ωB97M-V_spin_on_the_centre": 1.76, "most_positive_proton": {"on": "O", "ωB97M-V_charge_e": 0.433, "B3LYP-D4_bond_length_Å": 0.971}, "ωB97M-V_levels_eV": {"highest filled": -8.729, "lowest empty": 0.528}, "ωB97M-V_dipole_D": 4.0, "ωB97M-V_SMD_solvation_energy_kJ_per_mol": -272.2, "B3LYP-D4_zero_point_energy_kJ_per_mol": 550.8, "symmetry_number": 2, "searched": {"relaxations by the learned potential": 660, "constitutions ranked by DFT": 48, "forms that DFT began to relax": 10}, "its_clusters_with_outer_waters": [{"hydrogen_bonds_given_to_the_outer_waters": 8, "hydrogen_bonds_taken_from_them": 6, "ωB97M-V_charge_on_them_e": 0.2, "B3LYP-D4_bonds_to_the_centre_Å": {"carbonyl O of C₅H₇O₂": [2.023, 2.042], "H₂O": [2.079, 2.125, 2.13, 2.157]}, "ωB97M-V_chemical_potential_less_that_with_no_outer_waters_kJ_per_mol": -11.1}]}, {"species": "C₅H₇O₂⁻", "spin": "singlet", "ωB97M-V_most_negative_donor's_charge_e": -0.73, "ωB97M-V_levels_eV": {"highest filled": -7.917, "lowest empty": 1.159}, "ωB97M-V_dipole_D": 3.38, "ωB97M-V_SMD_solvation_energy_kJ_per_mol": -252.1, "B3LYP-D4_zero_point_energy_kJ_per_mol": 285.4, "symmetry_number": 1, "searched": {"relaxations by the learned potential": 176, "constitutions ranked by DFT": 1, "forms that DFT began to relax": 3}, "its_clusters_with_outer_waters": [{"hydrogen_bonds_given_to_the_outer_waters": 0, "hydrogen_bonds_taken_from_them": 6, "ωB97M-V_charge_on_them_e": -0.41, "ωB97M-V_chemical_potential_less_that_with_no_outer_waters_kJ_per_mol": -14.3}, {"hydrogen_bonds_given_to_the_outer_waters": 0, "hydrogen_bonds_taken_from_them": 5, "ωB97M-V_charge_on_them_e": -0.37, "ωB97M-V_chemical_potential_less_that_with_no_outer_waters_kJ_per_mol": -11.1}, {"hydrogen_bonds_given_to_the_outer_waters": 0, "hydrogen_bonds_taken_from_them": 5, "ωB97M-V_charge_on_them_e": -0.37, "ωB97M-V_chemical_potential_less_that_with_no_outer_waters_kJ_per_mol": -7.1}]}, {"species": "[Ni(C₅H₇O₂)₂(H₂O)₂]", "spin": "triplet", "spins_tried": ["triplet"], "ωB97M-V_⟨S²⟩": 2.004, "coordination_number": 6, "shape": "octahedral", "opposite_each_other": ["H₂O and carbonyl O of C₅H₇O₂", "H₂O and carbonyl O of C₅H₇O₂", "carbonyl O of C₅H₇O₂ and carbonyl O of C₅H₇O₂"], "bonds_to_the_centre": [{"donor": "carbonyl O of C₅H₇O₂", "B3LYP-D4_lengths_Å": [2.018, 2.019, 2.028, 2.029], "ωB97M-V_bond_orders": [0.19, 0.19, 0.2, 0.2]}, {"donor": "H₂O", "B3LYP-D4_lengths_Å": [2.164, 2.168], "ωB97M-V_bond_orders": [0.13, 0.13]}], "ωB97M-V_charges_e": {"Ni": 1.36, "C₅H₇O₂, on average": -0.76, "H₂O, on average": 0.07}, "ωB97M-V_spin_on_the_centre": 1.75, "most_positive_proton": {"on": "O", "ωB97M-V_charge_e": 0.426, "B3LYP-D4_bond_length_Å": 0.971}, "ωB97M-V_levels_eV": {"highest filled": -8.551, "lowest empty": 0.737}, "ωB97M-V_dipole_D": 1.39, "ωB97M-V_SMD_solvation_energy_kJ_per_mol": -85.9, "B3LYP-D4_zero_point_energy_kJ_per_mol": 712.9, "symmetry_number": 1.0, "searched": {"relaxations by the learned potential": 308, "constitutions ranked by DFT": 26, "forms that DFT began to relax": 9}, "other_forms": [{"form": "[Ni(C₅H₇O₂)₂(H₂O)]", "spin": "triplet", "shape": "square pyramidal", "donors": {"carbonyl O of C₅H₇O₂": 4, "H₂O": 1}, "free_energy_above_it_with_no_outer_waters_kJ_per_mol": {"ωB97M-V": 17.8, "PBE0-D3(BJ)": 9.3, "r²SCAN-D4": 17.0, "LC-ωPBE-D3(BJ)": 8.3}}], "B3LYP-D4_harmonic_wavenumbers_cm⁻¹": "16 24 40 49 59 76 78 80 91 94 97 117 138 159 165 168 171 178 183 198 213 232 244 254 269 286 292 418 419 423 428 442 446 518 530 574 576 578 583 672 674 677 677 802 805 949 950 955 956 1024 1024 1028 1028 1035 1036 1036 1037 1221 1222 1282 1283 1355 1356 1359 1359 1395 1396 1424 1424 1424 1424 1430 1431 1456 1457 1547 1548 1578 1580 1600 1612 3032 3032 3032 3032 3106 3106 3107 3107 3152 3152 3152 3152 3212 3212 3754 3755 3829 3830", "B3LYP-D4_atoms_Å": "Ni 0.000 0.000 0.000; C 1.267 -2.774 3.068; C 1.291 -1.949 1.803; O 0.257 -1.235 1.588; C 2.425 -2.021 0.966; C 2.622 -1.326 -0.245; C 3.907 -1.539 -1.008; O 1.794 -0.511 -0.772; H 0.388 -3.438 3.051; H 1.148 -2.103 3.935; H 2.175 -3.376 3.198; H 3.230 -2.682 1.287; H 4.420 -0.571 -1.131; H 3.671 -1.909 -2.019; H 4.583 -2.247 -0.511; C 0.963 3.491 2.367; C 0.146 2.410 1.699; O 0.803 1.581 0.986; C -1.250 2.392 1.900; C -2.166 1.468 1.358; C -3.633 1.619 1.680; O -1.865 0.488 0.597; H 1.508 4.062 1.597; H 1.720 3.022 3.017; H 0.350 4.179 2.962; H -1.663 3.174 2.537; H -3.836 2.472 2.341; H -4.199 1.744 0.742; H -3.998 0.694 2.156; O -0.321 1.233 -1.749; O -0.866 -1.629 -1.138; H -0.658 2.109 -1.501; H 0.517 1.411 -2.207; H -1.795 -1.768 -0.893; H -0.427 -2.470 -0.929", "its_clusters_with_outer_waters": [{"hydrogen_bonds_given_to_the_outer_waters": 4, "hydrogen_bonds_taken_from_them": 7, "ωB97M-V_charge_on_them_e": -0.15, "B3LYP-D4_bonds_to_the_centre_Å": {"carbonyl O of C₅H₇O₂": [2.029, 2.047, 2.056, 2.057], "H₂O": [2.123, 2.135]}, "ωB97M-V_chemical_potential_less_that_with_no_outer_waters_kJ_per_mol": -14.7}], "the_first_cluster's_B3LYP-D4_atoms_Å": "Ni 0.000 0.000 0.000; C 0.791 -2.104 3.707; C 0.960 -1.642 2.283; O -0.057 -1.092 1.741; C 2.195 -1.861 1.637; C 2.491 -1.598 0.291; C 3.836 -1.991 -0.260; O 1.687 -1.044 -0.545; H 0.046 -2.916 3.735; H 0.391 -1.278 4.316; H 1.730 -2.466 4.143; H 2.978 -2.336 2.227; H 4.376 -1.081 -0.568; H 3.694 -2.603 -1.165; H 4.444 -2.543 0.468; C 1.801 2.879 2.681; C 0.739 2.146 1.903; O 1.155 1.387 0.965; C -0.618 2.354 2.231; C -1.728 1.841 1.538; C -3.113 2.291 1.925; O -1.664 1.016 0.561; H 2.336 3.564 2.003; H 2.540 2.155 3.059; H 1.386 3.456 3.518; H -0.825 3.031 3.059; H -3.113 2.929 2.817; H -3.556 2.849 1.084; H -3.750 1.409 2.097; O 0.136 1.153 -1.792; O -1.275 -1.386 -0.981; H -0.143 2.090 -1.656; H 1.060 1.140 -2.145; H -2.056 -1.711 -0.452; H -0.773 -2.160 -1.324; O -1.754 -0.065 -3.337; H -1.025 0.516 -3.015; H -1.814 -0.679 -2.569; O 0.553 -3.028 -2.226; H 0.379 -2.659 -3.121; H 1.141 -2.374 -1.798; O -2.478 -1.291 2.872; H -1.558 -1.158 2.514; H -2.767 -0.419 3.180; O -5.222 -0.182 -0.667; H -4.613 0.525 -0.993; H -5.786 0.256 -0.013; O 3.587 1.922 -0.241; H 2.748 1.719 0.233; H 3.446 1.539 -1.127; O -3.468 -2.057 0.400; H -3.227 -1.766 1.309; H -4.119 -1.393 0.073; O 2.649 0.523 -2.563; H 2.423 -0.211 -1.945; H 2.604 0.141 -3.472; O -3.285 1.617 -1.510; H -2.914 1.122 -2.269; H -2.724 1.331 -0.744; O -1.108 3.568 -1.461; H -1.965 3.094 -1.504; H -1.034 3.851 -0.536; O -0.055 -1.770 -4.657; H -0.740 -1.146 -4.303; H -0.482 -2.260 -5.376; O 2.383 -0.583 -5.068; H 1.485 -0.990 -5.005; H 2.307 0.092 -5.759; O -2.677 -3.222 4.841; H -2.608 -2.539 4.133; H -3.391 -3.807 4.548"}], "run_times": ["a search by a learned potential (OrbMol-v2, with a cheap continuum), with single points by B3LYP-D4 in C-PCM water in PySCF (30 atoms): 306 s on 16 vCPUs (Intel Xeon).", "relaxation of the likeliest forms by B3LYP-D4 in C-PCM water, in PySCF, 3 runs (27 to 38 atoms): 533 to 2,425 s each on 16 vCPUs (AMD EPYC, Intel Xeon).", "a search by a learned potential (OrbMol-v2, with a cheap continuum), with single points and forces by B3LYP-D4 in C-PCM water in PySCF, 3 runs (30 to 41 atoms): 810 to 2,726 s each on 16 vCPUs (AMD EPYC).", "a search by a learned potential (OrbMol-v2, with a cheap continuum), with single points by B3LYP-D4 in C-PCM water in PySCF, 2 runs (3 to 14 atoms): 18 to 142 s each on 8 vCPUs (AMD EPYC).", "relaxation of the likeliest forms by B3LYP-D4 in C-PCM water, in PySCF, 2 runs (3 to 14 atoms): 17 to 129 s each on 4 vCPUs (AMD EPYC).", "vibrations by B3LYP-D4 in C-PCM water, in PySCF, 2 runs (3 to 14 atoms): 5 to 218 s each on 4 vCPUs (AMD EPYC).", "def2-TZVPD single points in PySCF, in four functionals in SMD water, and in ωB97M-V also in C-PCM and a vacuum, 6 runs (3 to 27 atoms): 11 to 1,814 s each on 4 vCPUs (AMD EPYC, Intel Xeon).", "def2-TZVPD single points in PySCF, in four functionals in SMD water, and in ωB97M-V also in C-PCM and a vacuum, 7 runs (30 to 35 atoms): 1,033 to 2,565 s each on 8 vCPUs (AMD EPYC, Intel Xeon).", "vibrations by B3LYP-D4 in C-PCM water, in PySCF (27 atoms): 1,121 s on 16 vCPUs (AMD EPYC).", "a search of outer waters by a learned potential (OrbMol-v2, with a cheap continuum), 5 runs (50 to 71 atoms): 949 to 1,617 s each on 32 vCPUs (AMD EPYC).", "relaxation with outer waters by B3LYP-D4 in C-PCM water, in PySCF, 2 runs (63 to 71 atoms): 1,331 to 1,419 s each on 32 vCPUs (AMD EPYC, Intel Xeon).", "vibrations with outer waters by B3LYP-D4 in C-PCM water, in PySCF, 18 runs (50 to 71 atoms): 952 to 6,037 s each on 32 vCPUs (AMD EPYC, Intel Xeon).", "def2-TZVPD single points in PySCF, in three functionals in SMD water (63 atoms): 1,570 s on 32 vCPUs (AMD EPYC).", "relaxation with outer waters by B3LYP-D4 in C-PCM water, in PySCF, 3 runs (50 atoms): 524 to 617 s each on 16 vCPUs (AMD EPYC).", "def2-TZVPD single points in PySCF, in three functionals in SMD water, 3 runs (50 atoms): 1,127 to 1,220 s each on 16 vCPUs (AMD EPYC).", "vibrations by B3LYP-D4 in C-PCM water, in PySCF, 2 runs (32 to 35 atoms): 1,347 to 2,408 s each on 32 vCPUs (AMD EPYC).", "def2-TZVPD single points in PySCF, in three functionals in SMD water (71 atoms): 2,686 s on 60 vCPUs (AMD EPYC)."]}